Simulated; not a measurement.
{"formula": "Mo2Br8Cl", "space_group": "C2/m", "property": "orbital make-up of the electronic states", "method": {"name": "r²SCAN+U+rVV10 (U = 2.7 eV on Mo), with Löwdin's projections of the states", "program": "our DFT code", "known_error": "In our tests on eleven compounds of Cr to Ni, VASP's U, which acts on other orbitals than our DFT code's, gave the d states 1 to 9 points more of the valence edge, in one made the lowest empty state another band's, and moved the d states' centre up by up to 0.4 eV and the anion's p down by up to 0.6 in the five where those were compared, while another choice of orbitals often changes a share by 10 to 60% of itself."}, "notes": ["Our DFT code projects the states on free atoms' orbitals, made orthogonal by Löwdin's method, and our own script averages over energy, so counts and shares are approximate.", "A shell's centre is the mean energy of the middle 80% of its filled states, over all its element's atoms, and its marks are the means around their 10% and 90% points. Its count includes its share of the bonds, so a formally empty shell has one too.", "Energies are from the valence-band top, and states are counted down to −17 eV. A shell may have gaps between its marks, so its centre is a mean and needn't be a level. Weight in a distant band can pull a mark far out, and the centre too.", "The U lowers the filled states of the shell that it acts on and raises the empty ones, so these figures depend on its size.", "The shares of the highest filled and the lowest empty state are means over any states that are degenerate with them. Those within 0.3 eV can differ, since a flatter band nearby can outweigh that state.", "The rest of the states lies in shells that aren't named, such as most elements' outer s, or in no orbital, as between the atoms. Most metals' empty p shells aren't projected on, so their neighbours' counts and shares take in part of that weight.", "These states are calculated without spin–orbit coupling, which would split Br 4p.", "The remaining notes are on the crystal's structure and ground state.", "r²SCAN+U+rVV10 can choose the wrong magnetic order, or give one to a crystal that really has none."], "caution": "The crystal's structure or ground state is in some doubt; see the notes after the results.", "structure": {"cell": {"a": 8.14, "b": 11.297, "c": 8.057, "beta": 90}, "sites": [["Mo", "4i", 0.1093, 0, 0.2885], ["Br", "4i", 0.2068, 0, 0.5888], ["Br", "4i", 0.3907, 0, 0.1929], ["Br", "8j", 0.0627, 0.2149, 0.2918], ["Cl", "2a", 0, 0, 0]], "relaxed_in": "r²SCAN+U+rVV10 (U = 2.7 eV on Mo)", "starting_structure": "a calculated one from the Alexandria database"}, "values": {"filled_shells": {"Mo 4d": {"electrons_per_atom": 4.6, "centre_eV": -3.42, "lower_mark_eV": null, "upper_mark_eV": -1.0}, "Br 4p": {"electrons_per_atom": 5.2, "centre_eV": -2.14, "lower_mark_eV": -4.0, "upper_mark_eV": -0.7}, "Cl 3p": {"electrons_per_atom": 5.5, "centre_eV": -2.69, "lower_mark_eV": -5.0, "upper_mark_eV": -0.9}}, "shares_within_0.3_eV_of_the_valence_band_top_percent": {"Br 4p": 66, "Mo 4d": 29, "Cl 3p": 4, "the rest": 1}, "shares_within_0.3_eV_of_the_conduction_band_bottom_percent": {"Br 4p": 74, "Mo 4d": 25, "the rest": 1}, "shares_of_the_highest_filled_state_percent": {"Br 4p": 70, "Mo 4d": 27, "Cl 3p": 2, "the rest": 1}, "shares_of_the_lowest_empty_state_percent": {"Br 4p": 71, "Mo 4d": 28, "the rest": 1}}, "ground_state": {"method": "r²SCAN+U+rVV10", "program": "our DFT code", "energy_above_hull_meV_per_atom": 175, "magnetic_order": "antiferromagnetic"}, "notes_on_the_results": {"notes": ["Part of Mo 4d lies far down, among the s bands, which pull its lower mark down to −7.1 eV, so that isn't given as a value.", "The remaining notes are on the crystal's structure and ground state.", "The electrons with a U may settle in several states, and this is the lowest that a search found in this cell.", "A U works against bonds between atoms of Mo or W, and favours moments in their place. In this crystal, atoms of Mo or W have moments, and their polyhedra share edges or faces. Not all such neighbours really bond. But if these do, their moments, their couplings and the gap may be false, and a form with shorter bonds may be more stable.", "The gap in r²SCAN+U+rVV10 may be too narrow, but a U on Mo or W can also open a gap in a crystal that is really a metal."]}, "run_times": {"this_property": ["Our DFT code, r²SCAN+U+rVV10 single point with density of states (22 atoms, 75 k-points, 324-point k-mesh for the density of states, spin-polarised): 3.9 min on 16 vCPUs (Intel Xeon)."]}}